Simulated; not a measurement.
{"formula": "K2SeI6", "space_group": "I4/m", "property": "spin–orbit splittings at the band edges", "method": {"name": "r²SCAN with spin–orbit coupling", "program": "dft", "known_error": "In our tests on 11 semiconductors with no atom heavier than tellurium, r²SCAN's split-off energies were typically 5% under the measured ones (in Carrier and Wei, arXiv:cond-mat/0403409), while its gaps are usually too narrow, and its spin splittings have had only one test against measurement (Sakano et al., arXiv:1205.3005)."}, "notes": ["The bands, and so the gap, were made self-consistent with spin–orbit coupling, with no atom moved.", "The crystal has an inversion, which with time reversal keeps every level twofold, so no band's spins are split.", "Coordinates of k are in the reciprocal axes of the conventional cell.", "The remaining notes are on the crystal's structure and ground state.", "The gap of a halide in r²SCAN+rVV10 is typically 25 to 35% too narrow, by our tests.", "With spin–orbit coupling a gap in r²SCAN+rVV10 is usually too narrow, so it needn't be nearer the real one than the gap without."], "structure": {"cell": {"a": 7.635, "c": 11.921}, "sites": [["K", "4d", 0, 0.5, 0.25], ["Se", "2a", 0, 0, 0], ["I", "4e", 0, 0, 0.2366], ["I", "8h", 0.1993, 0.3117, 0]], "relaxed_in": "r²SCAN+rVV10", "starting_structure": "a calculated one, made by putting other elements into a structure from the Materials Project or the Crystallography Open Database and relaxing it with the learned potential PET-OMat"}, "values": {"r²SCAN_gap_without_the_coupling_eV": 1.4, "r²SCAN_gap_with_the_coupling_eV": 1.26, "valence_top_at": "near k = (0.21, 0.08, 0.04)", "conduction_bottom_at": "zone-boundary point k = (0.5, 0, 0.5)", "valence_spin_splitting_meV": 0, "valence_spin_splitting_coefficient_α_eV_Å": 0, "conduction_spin_splitting_meV": 0, "conduction_spin_splitting_coefficient_α_eV_Å": 0}, "ground_state": {"method": "r²SCAN+rVV10", "program": "dft", "energy_above_hull_meV_per_atom": 25, "magnetic_order": "none"}, "notes_on_the_results": {"notes": ["Without the coupling, neither edge is a threefold level that lies clear of the other bands, so no split-off energy is given."]}, "run_times": {"this_property": ["r²SCAN single point, 2 runs (9 atoms): 8 s (3×3×3 k-mesh) and 16 s (5×5×5 k-mesh) on 4 vCPUs (Intel Xeon).", "r²SCAN single point with band energies, 2 runs (9 atoms, 3×3×3 k-mesh): 21 s (bands at 36 k-points) and 23 s (bands at 62 k-points) on 4 vCPUs (Intel Xeon).", "r²SCAN+SOC single point with band energies (9 atoms, 3×3×3 k-mesh, with a search for the band edges over many further k-points): 11 s on 16 vCPUs (Intel Xeon).", "Together these used 7.5 vCPU-minutes."]}}